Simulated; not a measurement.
{"formula": "Sr2Sc2O5", "space_group": "P4/mmm", "property": "refractive index and optical absorption", "method": {"name": "r²SCAN by independent particles, moved to HSE06's gap, without excitons, local fields, phonons or spin–orbit coupling", "program": "dft", "known_error": "In our tests on 54 crystals with direct gaps over 1.2 eV, it missed the refractive index measured below the gap by 3% on average, while Abbe numbers were about a quarter too high, and absorption near the edge was often only half the measured."}, "notes": ["The onsets share the error of HSE06's gap. In our tests on 150 semiconductors to which it gave 1 to 4 eV, HSE06 missed the measured gap by 0.3 eV on average, and was up to about 1 eV too narrow in ionic ones.", "The remaining notes are on the crystal's structure and ground state.", "The gap in r²SCAN is typically 20 to 30% too narrow, by our tests."], "structure": {"cell": {"a": 4.071, "c": 7.832}, "sites": [["Sr", "1a", 0, 0, 0], ["Sr", "1b", 0, 0, 0.5], ["Sc", "2h", 0.5, 0.5, 0.2496], ["O", "1c", 0.5, 0.5, 0], ["O", "4i", 0, 0.5, 0.2913]], "relaxed_in": "r²SCAN", "starting_structure": "a calculated one from the Alexandria database"}, "values": {"refractive_index_at_long_wavelengths": 1.92, "electronic_permittivity": 3.69, "refractive_index_at_589_nm": 1.96, "refractive_index_at_589_nm_by_polarisation": {"across c": 1.96, "along c": 1.95}, "birefringence_at_long_wavelengths": 0.014, "birefringence_at_589_nm": 0.015, "abbe_number": 35, "onset_of_direct_absorption_at_1_per_μm_eV": 4.81, "onset_above_band_gap_eV": 1.31, "onset_of_direct_absorption_at_10_per_μm_eV": 5.81, "direct_absorption_at_589_nm_per_μm": 0, "efficiency_of_an_ideal_solar_cell_0.5_μm_thick_by_direct_absorption_percent": 0.0}, "ground_state": {"method": "r²SCAN", "program": "dft", "energy_above_hull_meV_per_atom": 89, "magnetic_order": "none"}, "notes_on_the_results": {"notes": ["Every transition is moved up by 1.03 eV, which makes the least direct gap 3.50 eV, as in HSE06. That is also its band gap.", "The transition across r²SCAN's least direct gap, at M, is forbidden or nearly so: its Kane energy 2|p|²/m is under 0.01 eV. The first transition at that point whose mean Kane energy is 1 eV or more lies 1.30 eV higher.", "Direct absorption that is under 1 per μm, but can still matter in a thick piece, begins at the least direct gap of 3.50 eV.", "Some polarisation reaches 1 per μm at 4.80 eV, and at 5.11 eV all of them do, a spread of 0.31 eV. By axis, it is first reached at 4.80 eV across c and 5.11 eV along c.", "Up to 11 eV, the mean ε₂, smoothed, has peaks of 6.7 at 7.6 eV, 6.2 at 8.1 eV and 4.1 at 9.1 eV."]}, "run_times": {"this_property": ["HSE06 single point (9 atoms, 64 k-points): 9 s on 16 vCPUs (AMD EPYC).", "r²SCAN single point with independent-particle optics, 2 runs (9 atoms, 128 k-points): 7 s (1 k-point for the optics, 34 empty bands) and 54 s (49 empty bands) on 4 vCPUs (AMD EPYC).", "Together these used 6.5 vCPU-minutes."]}}